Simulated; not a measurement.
{"reaction": "SnH3(iPr) → SnH3 + iPr", "what": "Loss of iPr from trihydrido(isopropyl)tin as a radical, in the gas", "ligands": {"iPr": "isopropyl"}, "about": "Each species is calculated as one uncharged molecule in vacuum, in its lowest form found, whatever its form in a real solid, liquid or vapour. Molecules are chosen to fill series, and some have never been made.", "series": ["Loss of iPr from MH3(iPr) as a radical, in the gas", "Loss of X from SnH3X as a radical, in the gas", "Loss of iPr from Sn(iPr)Z3 as a radical, in the gas"], "method": {"program": "The DFT code, in Gaussian basis sets, with all electrons and scalar relativity (X2C).", "structures": "Shapes, conformers and spins were searched with the learned potential OrbMol-v2. The lowest few of each spin were then relaxed in PBE0-D3(BJ), which also gave the harmonic vibrations. That used x2c-TZVPPall on C and H, and the energies' basis on other atoms.", "energies": "Single points on those structures, each with a search for lower electronic states, in x2c-TZVPPall (quadruple zeta from K on) with added diffuse functions, and with no counterpoise correction. Open shells are unrestricted, and so is a singlet where that lowers it. Each species has the spin that is lowest in ωB97M-V, which is the main method. ωB97M(2) is a double hybrid.", "CCSD(T)": "On restricted Hartree–Fock orbitals, in x2c-TZVPPall, plus MP2's change on going to x2c-QZVPPall with added diffuse functions. Hf to Hg instead have cc-pwCVTZ-PP and cc-pwCVQZ-PP, with core potentials. The valence is correlated, with any shells just under it, and the rest is frozen. It isn't extrapolated to a complete basis.", "thermal_terms": "An ideal gas at 1 bar, of rigid rotors with PBE0-D3(BJ)'s unscaled harmonic vibrations. The entropy of modes under about 100 cm⁻¹ is damped by Grimme's formula. Only one conformer counts, so entropies and free energies of floppy molecules are rough. All the methods share these terms, and the spin–orbit shift.", "charges_and_bond_orders": "Intrinsic charges and spin populations come from the DFT code's own form of intrinsic atomic orbitals, and bond orders are Wiberg–Mayer indices in similar orbitals.", "spin_orbit_coupling": "Its shift is that of self-consistent two-component PBE0, in a triple-zeta basis with spin–orbit core potentials on heavy atoms. A light degenerate radical has its first-order lowering instead, and a free F, Cl or Br atom has its hydride's shift plus that lowering (an atom's from the DFT code's built-in PBE atom)."}, "check_against_measurements": "On 36 measured main-group bond enthalpies (nearly all to H, halogens or alkyls, and none of them to Ga or In), ωB97M-V is off by a mean of 10 kJ/mol (3.1%), and passes the marks that were set beforehand. Its changes between like molecules are 18% off, and 40 of the 40 clear ones have the right sign. The other methods' mean errors are PBE0-D3(BJ) 4.7% on 39, r²SCAN-D4 5.4% on 39, ωB97M(2) 3.3%, CCSD(T) 3.3% on 38. Cases that the two ωB97M functionals were probably fitted to don't count for those.", "check_of_the_search": "Of 139 random reactions that were searched again, with 2.5 times the effort and other random starts, 0 of 263 species and 2 of 32 saddles came out over 4 kJ/mol lower. The largest fall in a barrier was 41 kJ/mol (13%). The reaction enthalpies moved by a mean of 0.1 kJ/mol (0.04%). That leaves out 1 whose repeat hadn't ended.", "products_less_reactants": {"enthalpy_at_298_K_kJ_per_mol": {"ωB97M-V": 252.7, "PBE0-D3(BJ)": 241.8, "r²SCAN-D4": 223.9, "ωB97M(2)": 261.6, "CCSD(T)": 260.4}, "agreement": "The 5 values agree on its sign. They span 38 kJ/mol, or 15% of ωB97M-V's.", "its_parts_kJ_per_mol": {"ωB97M-V electronic energy": 267.4, "spin–orbit shift": -0.2, "PBE0-D3(BJ) zero-point energy": -19.4, "heating to 298 K": 5.0}, "PBE0-D3(BJ)_entropy_at_298_K_J_per_mol_K": 174, "ωB97M-V_Gibbs_energy_at_1_bar_kJ_per_mol": {"298 K": 201, "500 K": 166, "700 K": 131}, "D3(BJ)_dispersion's_part_of_PBE0's_value_kJ_per_mol": 10.5}, "the_broken_bond_in_PBE0-D3(BJ)": {"ligand": "iPr", "distances_Å": {"Sn–C": 2.163}, "bond_order": 0.88, "relaxed_force_constant_N_per_m": 198, "ligand's_intrinsic_charge_e": -0.22, "ligand's_Bader_charge_e": -0.32, "electronic_energy_to_part_the_unrelaxed_fragments_kJ_per_mol": 289, "their_relaxation_afterwards_kJ_per_mol": {"the rest": 0, "the ligand": -33}}, "ceilings_on_the_rate": {"method": "A rough ceiling, as no path was searched: the equilibrium constant, times the rate at which the two products would rejoin if every collision of hard spheres 5 Å across did so, and at most kT/h. A barrier to rejoining, a change of spin or the need to line up makes the real rate lower, perhaps by powers of ten. It's the forward rate alone, in the high-pressure limit, so a small molecule at a reactor's pressure can be far slower, and a surface far faster. The rates aren't checked against measurements, and an error of 10 kJ/mol changes one 8-fold at 300 °C. The methods share their entropies, whose error can be tenfold too, and isn't in the spread.", "200 °C": {"log10_of_the_rate_per_s": {"ωB97M-V": -9.0, "PBE0-D3(BJ)": -7.8, "r²SCAN-D4": -5.8, "ωB97M(2)": -10.0, "CCSD(T)": -9.8}, "spread_across_methods_in_powers_of_ten": 4.2, "in_ωB97M-V": {"set_by": "the products' parting", "ΔH_kJ_per_mol": 252, "log10_of_the_prefactor_of_exp(−ΔH/RT)_per_s": 18.9}}, "300 °C": {"log10_of_the_rate_per_s": {"ωB97M-V": -4.2, "PBE0-D3(BJ)": -3.2, "r²SCAN-D4": -1.5, "ωB97M(2)": -5.0, "CCSD(T)": -4.9}, "spread_across_methods_in_powers_of_ten": 3.4, "in_ωB97M-V": {"set_by": "the products' parting", "ΔH_kJ_per_mol": 251, "log10_of_the_prefactor_of_exp(−ΔH/RT)_per_s": 18.8}}, "400 °C": {"log10_of_the_rate_per_s": {"ωB97M-V": -0.8, "PBE0-D3(BJ)": 0.1, "r²SCAN-D4": 1.4, "ωB97M(2)": -1.5, "CCSD(T)": -1.4}, "spread_across_methods_in_powers_of_ten": 2.9, "in_ωB97M-V": {"set_by": "the products' parting", "ΔH_kJ_per_mol": 251, "log10_of_the_prefactor_of_exp(−ΔH/RT)_per_s": 18.6}}}, "species": [{"species": "SnH3(iPr)", "name": "trihydrido(isopropyl)tin", "formula": "C3H10Sn", "spin": "singlet", "starts_relaxed": {"by the learned potential": 16, "by DFT, until clearly higher": 2}, "in_PBE0-D3(BJ)": {"bonds_to_the_centre": [{"ligand": "H", "count": 3, "distances_Å": {"Sn–H": 1.713}, "bond_order": 0.95, "relaxed_force_constant_N_per_m": 215, "ligand's_intrinsic_charge_e": -0.15}, {"ligand": "iPr", "count": 1, "distances_Å": {"Sn–C": 2.163}, "bond_order": 0.88, "relaxed_force_constant_N_per_m": 198, "ligand's_intrinsic_charge_e": -0.22}], "angles_degrees": {"C–Sn–H": [109, 111], "H–Sn–H": [109]}, "centre's_charge_e": {"intrinsic": 0.66, "Bader": 1.41}, "dipole_moment_D": 1.02, "highest_filled_level_eV": -7.46, "orbital_gap_eV": 7.19, "zero_point_energy_kJ_per_mol": 296.5, "entropy_at_298_K_J_per_mol_K": 353, "strongest_harmonic_infrared_bands_[cm⁻¹,km/mol]": [[446, 61], [680, 226], [722, 91], [1921, 494], [3021, 86]], "atoms_Å": "Sn 0.000 0.000 0.000; H -1.097 0.952 -0.908; H 0.048 0.594 1.607; H 1.563 0.141 -0.688; C -2.035 -2.192 0.618; C -0.635 -2.068 0.037; C 0.368 -2.926 0.792; H -2.068 -1.850 1.657; H -2.365 -3.237 0.613; H -2.771 -1.612 0.056; H -0.655 -2.380 -1.011; H 0.057 -3.977 0.788; H 0.447 -2.619 1.839; H 1.368 -2.877 0.356"}}, {"species": "SnH3", "name": "tin trihydride", "formula": "H3Sn", "spin": "doublet", "⟨S²⟩_in_ωB97M-V": 0.751, "starts_relaxed": {"by the learned potential": 16, "by DFT, until clearly higher": 3}, "in_PBE0-D3(BJ)": {"bonds_to_the_centre": [{"ligand": "H", "count": 3, "distances_Å": {"Sn–H": 1.716}, "bond_order": 0.96, "relaxed_force_constant_N_per_m": 209, "ligand's_intrinsic_charge_e": -0.13}], "angles_degrees": {"H–Sn–H": [110]}, "centre's_charge_e": {"intrinsic": 0.38, "Bader": 1.01}, "centre's_intrinsic_spin_population": 0.93, "dipole_moment_D": 0.27, "highest_filled_level_eV": -6.13, "orbital_gap_eV": 3.09, "zero_point_energy_kJ_per_mol": 46.1, "entropy_at_298_K_J_per_mol_K": 240, "strongest_harmonic_infrared_bands_[cm⁻¹,km/mol]": [[632, 93], [697, 132], [1870, 29], [1907, 440]], "atoms_Å": "Sn 0.000 0.000 0.000; H 1.246 -0.914 -0.747; H 0.474 1.646 0.113; H -0.314 -0.622 1.568"}}, {"species": "iPr", "name": "isopropyl radical", "formula": "C3H7", "smiles": "C[CH]C", "spin": "doublet", "⟨S²⟩_in_ωB97M-V": 0.754}], "run_times": ["search over shapes, conformers and spins, with the learned potential OrbMol-v2, 3 runs (4 to 14 atoms): 12 to 29 s each on 4 vCPUs (AMD EPYC, Intel Xeon).", "PBE0-D3(BJ) relaxations and vibrations, in the DFT code, 3 runs (4 to 14 atoms): 15 to 184 s each on 4 vCPUs (AMD EPYC).", "single points in four functionals, with PBE0's charges and bond orders, in the DFT code, 3 runs (4 to 14 atoms): 15 to 87 s each on 4 vCPUs (AMD EPYC).", "PBE0 single points without and with spin–orbit coupling, in the DFT code, 3 runs (4 to 14 atoms): 5 to 13 s each on 4 vCPUs (AMD EPYC).", "CCSD(T) in a triple-zeta basis, and MP2 in a quadruple-zeta one, in the DFT code (14 atoms): 41 s on 16 vCPUs (AMD EPYC).", "CCSD(T) in a triple-zeta basis, and MP2 in a quadruple-zeta one, in the DFT code (4 atoms): 10 s on 4 vCPUs (AMD EPYC).", "CCSD(T) in a triple-zeta basis, and MP2 in a quadruple-zeta one, in the DFT code (10 atoms): 24 s on 8 vCPUs (AMD EPYC).", "PBE0-D3(BJ) single points of the two unrelaxed fragments, in the DFT code (4 atoms): 8 s on 4 vCPUs (AMD EPYC)."]}